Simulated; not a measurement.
{"formula": "Ca2MgPd3Al4", "space_group": "P-4m2", "property": "plasma frequency and Fermi velocity", "method": {"name": "r²SCAN", "program": "The DFT code and BoltzTraP2 26.3.1", "known_error": "In our tests on 28 metals, its plasma frequencies missed the measured ones by 13% in the median and were mostly too high, most of all in the magnets Fe and FeSn, at 1.7 and 2.6 times the measured."}, "notes": ["BoltzTraP2 interpolated the bands from 654 irreducible k-points. The sums over the Fermi surface are at 300 K, without spin–orbit coupling. The plasma frequency is Drude's, unscreened. All electrons are taken to have one mean free path λ, which isn't calculated. Correlations that make electrons heavier are left out."], "values": {"plasma_frequency_eV": 5.31, "rms_fermi_velocity_1e5_m_per_s": 6.59, "resistivity_times_mean_free_path_1e-16_ohm_m2": 11.8, "lowest_plasma_frequency_eV": 3.46, "highest_plasma_frequency_eV": 6.02, "resistivity_times_mean_free_path_along_best_axis_1e-16_ohm_m2": 9.22, "resistivity_times_mean_free_path_along_worst_axis_1e-16_ohm_m2": 27.0}, "structure": {"cell": {"a": 4.164, "c": 11.315}, "sites": [["Ca", "2g", 0, 0.5, 0.2617], ["Mg", "1a", 0, 0, 0], ["Pd", "1b", 0.5, 0.5, 0], ["Pd", "2g", 0, 0.5, 0.6274], ["Al", "1c", 0.5, 0.5, 0.5], ["Al", "1d", 0, 0, 0.5], ["Al", "2g", 0, 0.5, 0.8498]], "relaxed_in": "r²SCAN", "starting_structure": "a calculated one from the Alexandria database"}, "ground_state": {"method": "r²SCAN", "program": "dft", "energy_above_hull_meV_per_atom": 107, "magnetic_order": "none"}, "notes_on_the_results": {"notes": ["The plasma frequency is 6.02 eV in the ab plane and 3.46 along c, with a root mean square of 5.31. On their own k-mesh, these sums have 0.49 states per eV and atom at the Fermi level.", "The resistivity times λ is 9.22 × 10⁻¹⁶ Ω m² in the ab plane and 27.0 along c, with a harmonic mean of 11.8."]}, "run_times": {"this_property": ["r²SCAN single point with band energies (10 atoms, 256 k-points, bands at 50 k-points): 26 s on 4 vCPUs (AMD EPYC).", "r²SCAN single point with band energies, 6 runs (10 atoms, 256 k-points): from 12 s (bands at 105 k-points) to 25 s (bands at 320 k-points) on 16 vCPUs, summing to 1.7 min.", "BoltzTraP2, band interpolation and Boltzmann transport, 4 runs (10 atoms): from 6 s (9 bands, 50 irreducible k-points) to 11 s (10 bands, 654 irreducible k-points) on 4 vCPUs (Intel Xeon), summing to 34 s.", "Together these used 31 vCPU-minutes."]}}